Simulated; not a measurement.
{"formula": "C16H20N2", "space_group": "P2_1/c", "property": "effective masses", "method": {"name": "r²SCAN+rVV10 without spin–orbit coupling or phonons, as the bare bands' conductivity masses, averaged over each edge's carriers at 300 K", "program": "The DFT code and BoltzTraP2 26.3.1"}, "notes": ["A carrier's mass is the harmonic mean over directions.", "The distance to the next band is the least at one k-point, among the states within 0.1 eV of the edge.", "Coordinates of k are in the reciprocal axes of the conventional cell.", "The remaining notes are on the crystal's structure and ground state.", "In a crystal of molecules, the gap in r²SCAN+rVV10 was typically 35 to 45% narrower than by G₀W₀ in our tests."], "caution": "Some of these results are doubtful; see the notes after them.", "values": {"electron_mass_mₑ": 2.6, "electron_masses_by_direction_mₑ": {"at 6° from the normal to the ab plane": 1.1, "along b": 6.4, "at 6° from a": 9.3}, "electron_density_of_states_mass_mₑ": 5.5, "effective_density_of_conduction_states_at_300_K_per_cm3": 3.3e+20, "conduction_bottom_at": "zone-boundary point k = (0.5, 0, 0)", "distance_to_the_next_conduction_band_eV": 0.0, "hole_mass_mₑ": 3.4, "hole_masses_by_direction_mₑ": {"normal to the bc plane": 1.9, "along b": 5.3, "along c": 6.9}, "hole_density_of_states_mass_mₑ": 4.1, "effective_density_of_valence_states_at_300_K_per_cm3": 2.1e+20, "valence_top_at": "zone-boundary point k = (0.5, 0, 0)", "distance_to_the_next_valence_band_eV": 0.0}, "structure": {"cell": {"a": 6.262, "b": 9.928, "c": 10.252, "beta": 91.95}, "sites": [["C", "4e", 0.0376, 0.1864, 0.2878], ["C", "4e", 0.0444, 0.1947, 0.1524], ["C", "4e", 0.1073, 0.6236, 0.422], ["C", "4e", 0.1146, 0.6087, 0.152], ["C", "4e", 0.2614, 0.5458, 0.3639], ["C", "4e", 0.2686, 0.5356, 0.2268], ["C", "4e", 0.4109, 0.6036, 0.7489], ["C", "4e", 0.4331, 0.0559, 0.5305], ["H", "4e", 0.1053, 0.6274, 0.5275], ["H", "4e", 0.1518, 0.2432, 0.3479], ["H", "4e", 0.1162, 0.6076, 0.0464], ["H", "4e", 0.1645, 0.2557, 0.1071], ["H", "4e", 0.2732, 0.0557, 0.4847], ["H", "4e", 0.3207, 0.5276, 0.6924], ["H", "4e", 0.3005, 0.6556, 0.8112], ["H", "4e", 0.3744, 0.0096, 0.9253], ["H", "4e", 0.4738, 0.678, 0.681], ["H", "4e", 0.5044, 0.1538, 0.509], ["N", "4e", 0.4204, 0.0432, 0.6705]], "relaxed_in": "r²SCAN+rVV10", "starting_structure": "a measured one from the Crystallography Open Database"}, "ground_state": {"method": "r²SCAN+rVV10", "program": "dft", "energy_above_hull_meV_per_atom": 145, "magnetic_order": "none"}, "notes_on_the_results": {"notes": ["The remaining notes are on the crystal's structure and ground state.", "Its volume ends 7% smaller than in the measured structure from which it began. The calculation leaves out thermal and zero-point expansion."], "on_the_method": {"known_error": "We have no test on crystals of molecules or on bands as narrow as its holes', whose masses depend strongly on the functional, and whose real carriers often hop as small polarons."}}, "run_times": {"this_property": ["r²SCAN+rVV10 single point with band energies, 6 runs (76 atoms, 16 k-points): from 9 s (bands at 1 k-point) to 2.6 min (bands at 320 k-points) on 16 vCPUs, summing to 5.2 min.", "BoltzTraP2, band interpolation and Boltzmann transport (76 atoms, 7 bands, 477 irreducible k-points): 5 s on 4 vCPUs (Intel Xeon).", "Together these used 84 vCPU-minutes."]}}